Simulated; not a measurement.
{"material": "amorphous P₂Zr₂O₉ on GaN", "family": "amorphous insulators on GaN and silicon carbide", "design": {"channel": "GaN", "host": "Zr", "guest": "P", "share": 0.5, "nitrogen": 0}, "what": "one cell of amorphous P₂Zr₂O₉", "formula": "Zr16O72P16", "method": "Quenched from the melt with the learned potential PET-MAD, which also gave the vibrations, and relaxed with its cell in r²SCAN (our DFT code). The gap with vibrations is from one snapshot, so its difference from the gap at rest is noisy. A gap is at Γ. It passes over one filled level for every 20 anions, and up to as many empty ones that are spread over fewer than ten atoms. The optical permittivity is from r²SCAN in VASP.", "check_against_measurements": {"summary": "Barriers for holes were compared with 18 photoemission values from three groups, mostly of simple oxides on GaN. A change of insulator within one group's values was 0.63 eV off, against 1.03 eV for predicting no change, but among the metal oxides alone it was hardly better than predicting no change. Barriers for electrons failed the same check (1.6 eV off, no better than no change), and oxynitrides, the interface's own dipole and the other properties are unchecked.", "properties": {"barrier for holes": {"bar": "missed, with an error in a change of 0.63 eV, where 0.5 was allowed and predicting no change gives 1.03", "least_change_taken_as_resolved": "0.65 eV"}}, "failed": {"barrier for electrons": "an error in a change of 1.63 eV, against a bar of 0.50 and 1.60 for predicting no change"}}, "known_limit": "Against 12 measured cases on GaN and SiC, ten of this method's conduction edges were within about 0.8 eV, as often high as low. MgO's was about 3 eV too low, and that of an oxide of Al and Ti 1.5 eV too high. So a change in the barrier for electrons between insulators was no better than predicting none.", "caveats": ["By our own rule, a cell is partly crystallised if its cations' strongest Bragg peak is over half a perfect crystal's. Glassy ones have 0.15 to 0.4 of it, and some lie between.", "The hybrid's gaps of these glasses can miss those of real films by about 2 eV either way. Silica's is 9.9 eV against a measured 8.9 (Afanas'ev and Stesmans, 2000), and MgO's barriers on GaN are 2.3 eV for holes and 0.1 for electrons, against a measured 1.2 and 2.8 (Supardan and colleagues, 2019)."], "quench_ps": 14.1, "partly_crystallised": false, "density_g_cm3": 3.253, "optical_permittivity_zz": 2.934, "gap_ev": {"r2scan": 5.062, "hse06": 6.245, "dielectric_dependent_pbe0": 7.942, "dielectric_dependent_pbe0_with_vibrations": 7.597}, "cations": {"P": {"anions_around": 4.0, "median_bond_angstrom": 1.532}, "Zr": {"anions_around": 6.125, "median_bond_angstrom": 2.116}}, "largest_force_left_ev_angstrom": 0.017, "structure_from_learned_potential": {"lattice_angstrom": [[11.731, 0.0, 0.0], [0.0, 11.731, 0.0], [0.0, 0.0, 11.731]], "sites_fractional": [["O", 0.3152, 0.0439, 0.6131], ["O", 0.6337, 0.6085, 0.3343], ["O", 0.9151, 0.6323, 0.7778], ["O", 0.5011, 0.1172, 0.4151], ["O", 0.7396, 0.5544, 0.1238], ["O", 0.6117, 0.7766, 0.4709], ["O", 0.2315, 0.2955, 0.1949], ["O", 0.9082, 0.5492, 0.9796], ["Zr", 0.7246, 0.4553, 0.9825], ["O", 0.4452, 0.4868, 0.4866], ["Zr", 0.3159, 0.2172, 0.6654], ["O", 0.5817, 0.4082, 0.0551], ["O", 0.8865, 0.3363, 0.2102], ["Zr", 0.0487, 0.5549, 0.6557], ["Zr", 0.891, 0.2766, 0.5743], ["O", 0.6133, 0.2784, 0.4636], ["P", 0.402, 0.4943, 0.3651], ["O", 0.1556, 0.6919, 0.7011], ["O", 0.9566, 0.7558, 0.1241], ["O", 0.5593, 0.6509, 0.7205], ["P", 0.5621, 0.1718, 0.5191], ["P", 0.6719, 0.7258, 0.3683], ["Zr", 0.717, 0.9804, 0.2551], ["O", 0.4803, 0.204, 0.6139], ["O", 0.7695, 0.58, 0.5836], ["O", 0.0299, 0.1643, 0.2311], ["P", 0.2827, 0.717, 0.7046], ["O", 0.2989, 0.8353, 0.6389], ["O", 0.134, 0.0761, 0.8129], ["O", 0.3376, 0.7195, 0.8215], ["P", 0.8145, 0.3886, 0.3066], ["O", 0.6871, 0.379, 0.276], ["O", 0.259, 0.2927, 0.51], ["O", 0.8876, 0.925, 0.9048], ["O", 0.4245, 0.202, 0.1867], ["O", 0.5335, 0.8293, 0.9487], ["P", 0.9872, 0.5942, 0.8839], ["O", 0.187, 0.9017, 0.9587], ["O", 0.3763, 0.3716, 0.7162], ["P", 0.9769, 0.0761, 0.1565], ["O", 0.3569, 0.1877, 0.8334], ["O", 0.271, 0.4571, 0.3687], ["O", 0.8761, 0.0131, 0.2085], ["Zr", 0.5647, 0.5322, 0.1855], ["Zr", 0.0278, 0.8543, 0.999], ["P", 0.8358, 0.6807, 0.5359], ["P", 0.5681, 0.9461, 0.9923], ["O", 0.4662, 0.4056, 0.2889], ["O", 0.4977, 0.9222, 0.6176], ["O", 0.0492, 0.5099, 0.178], ["Zr", 0.9098, 0.5992, 0.1629], ["O", 0.7618, 0.2729, 0.686], ["Zr", 0.7261, 0.6423, 0.7521], ["Zr", 0.2903, 0.0302, 0.9205], ["O", 0.7381, 0.9625, 0.4221], ["O", 0.3397, 0.6306, 0.6266], ["O", 0.6682, 0.1379, 0.2374], ["O", 0.447, 0.505, 0.8514], ["O", 0.0455, 0.3101, 0.0343], ["O", 0.9764, 0.2188, 0.8523], ["O", 0.065, 0.505, 0.8287], ["O", 0.6595, 0.5997, 0.9096], ["Zr", 0.4419, 0.337, 0.8825], ["P", 0.3786, 0.9428, 0.6642], ["O", 0.7659, 0.4573, 0.7937], ["O", 0.6537, 0.0967, 0.5722], ["O", 0.8402, 0.3187, 0.4171], ["O", 0.4139, 0.6009, 0.2967], ["O", 0.3541, 0.3275, 0.0278], ["P", 0.6879, 0.3644, 0.7412], ["O", 0.0539, 0.6965, 0.9268], ["O", 0.7677, 0.9715, 0.7241], ["O", 0.6193, 0.9445, 0.1101], ["O", 0.737, 0.7938, 0.8375], ["O", 0.2665, 0.135, 0.058], ["O", 0.7954, 0.7812, 0.612], ["O", 0.166, 0.4815, 0.5513], ["Zr", 0.558, 0.2426, 0.2968], ["O", 0.9234, 0.1345, 0.0425], ["O", 0.8349, 0.3126, 0.9729], ["P", 0.7718, 0.9186, 0.8416], ["O", 0.8061, 0.7118, 0.4093], ["Zr", 0.6732, 0.922, 0.5686], ["O", 0.6751, 0.9855, 0.9123], ["O", 0.0578, 0.9867, 0.113], ["O", 0.6822, 0.8019, 0.2649], ["O", 0.0897, 0.3557, 0.3932], ["O", 0.6186, 0.3157, 0.8428], ["Zr", 0.4609, 0.5143, 0.6617], ["P", 0.0699, 0.1756, 0.7615], ["Zr", 0.4932, 0.6641, 0.9102], ["P", 0.9466, 0.2511, 0.9793], ["O", 0.152, 0.2701, 0.7298], ["P", 0.32, 0.2379, 0.1188], ["O", 0.993, 0.1539, 0.6562], ["O", 0.9637, 0.6594, 0.5407], ["O", 0.8561, 0.5118, 0.3192], ["O", 0.6107, 0.4214, 0.6556], ["O", 0.3798, 0.9525, 0.7926], ["P", 0.1946, 0.3925, 0.4604], ["O", 0.9576, 0.4109, 0.6222], ["Zr", 0.0669, 0.3466, 0.2125], ["O", 0.4683, 0.0274, 0.9829], ["O", 0.4853, 0.6239, 0.0716]]}, "structure_after_r2scan": {"lattice_angstrom": [[11.33, -0.216, -0.41], [-0.216, 11.915, 0.231], [-0.41, 0.231, 11.771]], "sites_fractional": [["O", 0.3147, 0.0558, 0.6003], ["O", 0.6368, 0.6109, 0.3244], ["O", 0.9155, 0.6319, 0.7819], ["O", 0.489, 0.1496, 0.4301], ["O", 0.7451, 0.5484, 0.1202], ["O", 0.5998, 0.7648, 0.4653], ["O", 0.2438, 0.2851, 0.2022], ["O", 0.9176, 0.5412, 0.9833], ["Zr", 0.7315, 0.4419, 0.9882], ["O", 0.4509, 0.5108, 0.481], ["Zr", 0.3233, 0.2233, 0.6681], ["O", 0.5719, 0.4053, 0.0489], ["O", 0.8843, 0.3562, 0.1952], ["Zr", 0.0437, 0.5363, 0.6575], ["Zr", 0.8491, 0.2716, 0.5692], ["O", 0.6582, 0.2661, 0.488], ["P", 0.4029, 0.4991, 0.3581], ["O", 0.1526, 0.6794, 0.7043], ["O", 0.9755, 0.7433, 0.1319], ["O", 0.5592, 0.6615, 0.7103], ["P", 0.5706, 0.1752, 0.5379], ["P", 0.6646, 0.7273, 0.3653], ["Zr", 0.7208, 0.9835, 0.2673], ["O", 0.4991, 0.22, 0.629], ["O", 0.7655, 0.5733, 0.5747], ["O", 0.0338, 0.1613, 0.2197], ["P", 0.2776, 0.7256, 0.6962], ["O", 0.2694, 0.849, 0.637], ["O", 0.1231, 0.0807, 0.8079], ["O", 0.3516, 0.7348, 0.8079], ["P", 0.8254, 0.3922, 0.3019], ["O", 0.6893, 0.3835, 0.2772], ["O", 0.2729, 0.305, 0.5109], ["O", 0.881, 0.894, 0.9144], ["O", 0.4416, 0.2109, 0.1746], ["O", 0.5185, 0.8351, 0.9726], ["P", 0.995, 0.5907, 0.888], ["O", 0.1934, 0.9079, 0.9623], ["O", 0.3791, 0.3803, 0.7137], ["P", 0.9829, 0.0676, 0.149], ["O", 0.3564, 0.2026, 0.8382], ["O", 0.2658, 0.4671, 0.367], ["O", 0.875, 0.0122, 0.2009], ["Zr", 0.5667, 0.5301, 0.1759], ["Zr", 0.0379, 0.8443, 0.0062], ["P", 0.8353, 0.6785, 0.538], ["P", 0.5679, 0.9515, 0.9963], ["O", 0.4657, 0.403, 0.3036], ["O", 0.4812, 0.9118, 0.6178], ["O", 0.0732, 0.5033, 0.1795], ["Zr", 0.9281, 0.5873, 0.1643], ["O", 0.7398, 0.2699, 0.7009], ["Zr", 0.7267, 0.6181, 0.7438], ["Zr", 0.2919, 0.04, 0.9175], ["O", 0.7362, 0.9552, 0.4371], ["O", 0.3346, 0.6526, 0.6129], ["O", 0.6721, 0.1383, 0.2686], ["O", 0.4344, 0.5254, 0.8436], ["O", 0.0484, 0.3083, 0.0325], ["O", 0.979, 0.2306, 0.8443], ["O", 0.0669, 0.5019, 0.8348], ["O", 0.6625, 0.5739, 0.8973], ["Zr", 0.4374, 0.3623, 0.8923], ["P", 0.3653, 0.9502, 0.6591], ["O", 0.7878, 0.4453, 0.805], ["O", 0.6434, 0.0778, 0.5842], ["O", 0.859, 0.31, 0.4013], ["O", 0.4116, 0.5935, 0.2714], ["O", 0.3368, 0.3378, 0.0254], ["P", 0.6873, 0.3675, 0.754], ["O", 0.067, 0.6911, 0.9333], ["O", 0.7603, 0.9437, 0.7294], ["O", 0.6303, 0.966, 0.112], ["O", 0.7024, 0.7748, 0.8488], ["O", 0.2659, 0.1379, 0.0553], ["O", 0.7939, 0.7675, 0.6181], ["O", 0.1606, 0.477, 0.5485], ["Zr", 0.5634, 0.2481, 0.3053], ["O", 0.9381, 0.1201, 0.0241], ["O", 0.8295, 0.2928, 0.9711], ["P", 0.7582, 0.8942, 0.8493], ["O", 0.8044, 0.7208, 0.4124], ["Zr", 0.6617, 0.9042, 0.5735], ["O", 0.6738, 0.9734, 0.9109], ["O", 0.0618, 0.9754, 0.1216], ["O", 0.6664, 0.812, 0.2667], ["O", 0.0899, 0.3485, 0.3875], ["O", 0.6128, 0.328, 0.8538], ["Zr", 0.4502, 0.5296, 0.6556], ["P", 0.0584, 0.1792, 0.7514], ["Zr", 0.5142, 0.6808, 0.8955], ["P", 0.949, 0.2439, 0.9709], ["O", 0.1464, 0.2676, 0.7093], ["P", 0.3218, 0.2409, 0.1147], ["O", 0.9633, 0.1564, 0.6538], ["O", 0.9667, 0.6571, 0.5475], ["O", 0.8716, 0.5125, 0.3231], ["O", 0.6154, 0.4482, 0.6744], ["O", 0.3718, 0.9675, 0.7862], ["P", 0.1944, 0.3958, 0.4595], ["O", 0.9345, 0.4035, 0.6179], ["Zr", 0.0777, 0.3406, 0.2085], ["O", 0.4731, 0.0374, 0.9769], ["O", 0.5027, 0.6243, 0.0547]]}, "run_times": ["r²SCAN and HSE06 on the channel's crystal in our DFT code (4 atoms): 11 s on 16 vCPUs (Intel Xeon).", "melt, quench and vibrations of the glass with PET-MAD, 6 runs (104 atoms): 822 to 900 s each on 4 vCPUs (Intel Xeon).", "r²SCAN relaxation of the glass in our DFT code, 6 runs (104 atoms): 122 to 902 s each on 16 vCPUs (AMD EPYC, Intel Xeon).", "levels of the glass in our DFT code, once with HSE06 and twice with dielectric-dependent PBE0, 6 runs (104 atoms): 188 to 591 s each on 16 vCPUs (AMD EPYC, Intel Xeon).", "melt and quench of the insulator on the channel with PET-MAD, 10 runs (281 atoms): 663 to 1,721 s each on 16 vCPUs (AMD EPYC, Intel Xeon).", "r²SCAN relaxation of the stack in our DFT code, 10 runs (371 atoms): 342 to 824 s each on 16 vCPUs (AMD EPYC, Intel Xeon)."]}